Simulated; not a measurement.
{"formula": "Cr5O8", "space_group": "C2/m", "property": "band gap", "method": {"name": "HSE06, without phonons or spin–orbit coupling", "program": "dft", "known_error": "In our tests on 44 magnetic insulators of 3d metals, HSE06 missed the measured gap, mostly an edge of absorption, by 0.7 eV on average, and was usually too wide."}, "notes": ["The least direct gap is taken within one spin.", "HSE06's band edges were sought on its k-mesh, at points where the ground state's bands lie at or near their edges, and where its own levels pointed to a narrower gap. So a place that symmetry doesn't fix is usually taken from those bands, and is only rough.", "HSE06 can hold up moments and open a false gap in a compound that is really a metal, as many with one d electron or a mixed valence are.", "Coordinates of k are in the reciprocal axes of the conventional cell.", "The remaining notes are on the crystal's structure and ground state.", "r²SCAN+U can choose the wrong magnetic order, or give one to a crystal that really has none."], "caution": "The crystal's structure or ground state is in some doubt; see the notes after the results.", "structure": {"cell": {"a": 9.177, "b": 5.837, "c": 4.773, "beta": 89.57}, "sites": [["Cr", "2a", 0, 0, 0], ["Cr", "4h", 0, 0.2522, 0.5], ["Cr", "4i", 0.2769, 0, 0.9871], ["O", "4i", 0.1163, 0, 0.3294], ["O", "4i", 0.3983, 0, 0.6741], ["O", "8j", 0.1323, 0.2323, 0.8375]], "relaxed_in": "r²SCAN+U (U = 1 eV on Cr)", "starting_structure": "a guess, made by putting other elements into another crystal's structure, and relaxing or resizing it with learned potentials"}, "values": {"band_gap_eV": 0.35, "gap_type": "indirect", "valence_top_at": "zone-boundary point k = (1, 0, 0.5)", "conduction_bottom_at": "zone-boundary point k = (0, 0, 0.5)", "least_direct_gap_eV": 0.7, "least_direct_gap_at": "near k = (0, 0.62, 0.5)", "sizes_of_the_largest_moments_within_atomic_spheres_μB": {"Cr": 2.29, "O": 0.15}}, "ground_state": {"method": "r²SCAN+U", "program": "dft", "energy_above_hull_meV_per_atom": 80, "band_gap_eV": 0.0, "magnetic_order": "ferrimagnetic"}, "notes_on_the_results": {"notes": ["Both edges belong to the majority spin.", "The remaining notes are on the crystal's structure and ground state.", "The crystal's relaxation moved far from the starting structure.", "The crystal comes out as a metal with its U, which suits insulators: a U favours moments, and an order of charges or orbitals that would open a gap can be missed."]}, "run_times": {"this_property": ["HSE06 single point with band energies, 3 runs (13 atoms, 126 k-points, bands at 8 k-points, spin-polarised): 55 to 73 s each on 16 vCPUs (AMD EPYC), summing to 3.3 min.", "PBEsol+U single point, 6 runs (13 atoms, 3×3×3 k-mesh, spin-polarised): 6 to 14 s each on 4 vCPUs (AMD EPYC), summing to 56 s.", "PBEsol+U search for the lowest filling of the orbitals (13 atoms, 3×3×3 k-mesh, spin-polarised, light settings): 36 s on 4 vCPUs (AMD EPYC).", "Together these used 59 vCPU-minutes."]}}